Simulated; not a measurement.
{"step": "(EtCp)* → cyclo[C(CHCH3)CHCHCHCH]* + H*", "abbreviations": {"EtCp": "ethylcyclopentadienyl, C7H9"}, "face": "Ni(111)", "about": "Part of a network of reactions for the thermal atomic layer deposition of Ni on itself. The slab was cut from the crystal at rev-vdW-DF2's lattice (a = 3.497 Å), and is 6.1 Å thick, with its lowest 50% of atoms held. It's a magnet in rev-vdW-DF2, with up to 0.7 μB on an atom, and the learned potentials that proposed its structures take no spin. In rev-vdW-DF2's tests of this slab with Cl, CO and an adatom, a finer k-mesh than the energies' moved an energy of adsorption by up to 0.01 eV (0.8%), a wider cell (where the site was the same) by 0.007 eV (0.4%), and more held layers by 0.01 eV (0.6%), where the percentages are of those energies' mean size. r²SCAN+rVV10 makes the clean slab a stronger magnet than rev-vdW-DF2 does (0.81 μB an atom against 0.65), and can stand apart on it: counted from CH₄ and H₂, it puts a C atom 0.48 eV higher, against at most 0.13 on the pure metals without spin.", "method": "Plane-wave PAW DFT in our DFT code. rev-vdW-DF2 made the structures and vibrations, from starts that learned potentials proposed, and r²SCAN+rVV10, optB88-vdW and RPBE are single points on those structures. optB88-vdW is close kin to rev-vdW-DF2, so their agreement shows little, and RPBE has no dispersion, so it binds large fragments too weakly. A star marks what is adsorbed. Each fragment is alone in its cell on a clean face, where a film that grows is crowded and rough. Energies are electronic, with no zero-point energy unless they say so. The slab is Ni64, with its lowest 32 atoms held, in a cell of 0.85 nm² by 25 Å, with a dipole correction. Its k-mesh is 2×2 shifted for structures and 3×3 shifted for energies, which are extrapolated from a Gaussian smearing of 0.2 eV. Each energy had a search for lower electronic states. rev-vdW-DF2's also tested for a magnet, and the other methods have spin only where it found one. Wavenumbers are with the slab held still, so by the reduced mass the stretch of a bond to one of its atoms is too low, by up to about half where that atom is much the lighter. Reactants and products are each at their lowest found, and apart, from runs that aren't among those timed here. Atoms count as bonded within 1.22 times the sum of their covalent radii plus 0.1 Å, and hollows of different stacking aren't told apart.", "search": "The learned potential PET-MAD began 18 scans and 40 guesses with the bonds half made, and refined the lowest, which it also tried at 24 other places. Another learned potential climbed from 32 copies of the lowest tops. DFT tried 2 of the lowest paths, and a lower one may exist. Moves between sites and conformers are taken to be faster than the step. One calculator jumped between all these structures, which is the likely cause of any warning on its trajectory's energy.", "known_errors": ["Against 15 barriers of small molecules on Ru, Rh, Ir and NiAl, derived from measurements (three are those of functionals that match molecular beams, one of them RPBE), the mean absolute error was 0.41 eV (46% of the mean size) in rev-vdW-DF2, 0.50 (55%) in r²SCAN+rVV10, 0.35 (39%) in optB88-vdW and 0.16 (18%) in RPBE. On average rev-vdW-DF2 put the 7 from the gas 0.56 eV (77%) too low, the 5 splittings on the surface 0.29 eV (31%) too low and the 3 recombinations 0.28 eV (22%) too high. In rev-vdW-DF2, 29 differences between them of over 0.2 eV (0.87 on average) were 58% off, and 86% had the right sign. So rev-vdW-DF2 missed our pass mark (0.2 eV and 25%, with differences under 50% off and 85% right in sign). RPBE met it. Trends between faces are barely tested. No measured case had a halogen, a precursor or a large ligand, or was on Mo or a silicide.", "A random 162 steps were searched again on PET-MAD alone, about three times as hard and from another seed. In rev-vdW-DF2 its top was over 0.1 eV lower (about 14% of a typical barrier) in 24, and that much higher in 11. Only 10 of the lower ones were converged saddles that lead to the products, and those were at most 0.5 eV lower.", "As a test of the program alone, VASP made r²SCAN+rVV10 single points on the same structures for 1099 steps of smaller fragments without spin. Its barriers differed from our DFT code's by a mean 0.004 eV (0.6% of their mean size), and by at most 0.03."], "outcome": "The top is a saddle that was converged on DFT's forces, with a negative curvature along its mode. DFT relaxations from its two sides gave the structures before and after it. Those could stop at 0.05 eV/Å, so either may be a shelf and no true minimum.", "top_above_the_reactants_eV": {"rev-vdW-DF2": 0.35, "r²SCAN+rVV10": 0.36, "optB88-vdW": 0.43, "RPBE": 0.65, "range": "0.30 eV, 67% of their mean size (0.08 eV without RPBE)"}, "reaction_energy_eV": {"rev-vdW-DF2": -0.3, "r²SCAN+rVV10": -0.27, "optB88-vdW": -0.25, "RPBE": 0.04, "range": "0.34 eV, 158% of their mean size (0.05 eV without RPBE)", "signs": "differ, but only by RPBE's"}, "rates": {"about": "By transition-state theory, at kT/h over the highest in free energy of the top and the two sides, with no tunnelling, diffusion or count of equivalent paths. Where two fragments meet, a constant is per site, and is to be multiplied by both coverages. The adsorbate's atoms vibrate harmonically on a rigid slab, with imaginary modes and those under 50 cm⁻¹ raised to that, which understates the entropy of what is loosely bound.", "°C": [200, 300, 400], "forward": {"rev-vdW-DF2_zero_point_change_to_the_top_eV": -0.17, "rev-vdW-DF2_prefactor_over_the_top_at_300_°C_per_s": "2.3e+12", "log10_rate_constant_per_s": {"rev-vdW-DF2": [10.4, 10.8, 11.1], "r²SCAN+rVV10": [10.3, 10.7, 11.0], "optB88-vdW": [9.5, 10.1, 10.5], "RPBE": [7.2, 8.1, 8.8], "range": [3.2, 2.7, 2.3], "range_without_RPBE": [0.9, 0.7, 0.6]}}, "backward": {"rev-vdW-DF2_zero_point_change_to_the_top_eV": -0.03, "rev-vdW-DF2_prefactor_over_the_top_at_300_°C_per_s": "1.0e+13", "log10_rate_constant_per_s": {"rev-vdW-DF2": [6.4, 7.6, 8.4], "r²SCAN+rVV10": [6.6, 7.7, 8.6], "optB88-vdW": [6.0, 7.2, 8.1], "RPBE": [6.7, 7.9, 8.7], "range": [0.7, 0.7, 0.6], "range_without_RPBE": [0.6, 0.5, 0.5]}}}, "in_rev-vdW-DF2": {"apart": {"(EtCp)*": "C to 1 Ni (×5)", "cyclo[C(CHCH3)CHCHCHCH]*": "C to 1 Ni (×5)", "H*": "H to 3 Ni"}, "along_the_path": {"before": {"eV_against_the_top_on_the_structures_mesh": -0.3, "parting_C5–H7_Å": 1.11, "bonded": "C to 1 Ni (×5)"}, "top": {"eV_against_the_top_on_the_structures_mesh": 0.0, "parting_C5–H7_Å": 1.45, "bonded": "C to 1 Ni (×6); H to 1 Ni"}, "after": {"eV_against_the_top_on_the_structures_mesh": -0.49, "parting_C5–H7_Å": 2.35, "bonded": "C to 1 Ni (×5); H to 3 Ni"}}, "at_the_top": {"bonds_to_the_slab_Å": {"C5–Ni(s)": [2.15], "H7–Ni(s)": [1.61], "C8–Ni(s)": [2.15], "C9–Ni(s)": [1.99], "C11–Ni(s)": [2.04], "C13–Ni(s)": [2.19], "C15–Ni(s)": [1.99]}, "own_bonds_Å": {"C1–C5": 1.52, "C5–C8": 1.46, "C8–C9": 1.47, "C9–C11": 1.47, "C11–C13": 1.46, "C8–C15": 1.46, "C13–C15": 1.44}, "bader_charge_e": -0.37, "bader_charges_e": {"C1": 0.03, "C5": -0.06, "C8": -0.09, "C9": -0.12, "C11": -0.12, "C13": -0.13, "C15": -0.12}, "work_function_eV": {"clean": 5.33, "with_it": 3.93}, "d_band_centre_of_the_bonded_atoms_when_clean_eV": -1.46, "moment_of_the_cell_μB": {"clean": 41.45, "with_it": 39.94}, "largest_move_of_a_slab_atom_Å": 0.25, "wavenumbers_cm-1": "774i 75 82 89 173 217 240 264 292 364 396 441 554 570 597 643 709 748 756 781 851 860 945 953 971 1015 1019 1045 1104 1164 1188 1256 1274 1303 1328 1357 1386 1426 1431 1544 2915 2971 2992 3011 3043 3054 3064 3067", "structure_Å": "C1 0.00 0.00 3.09; H2 -0.12 1.09 3.18; H3 -0.88 -0.39 2.55; H4 0.01 -0.44 4.11; C5 1.29 -0.35 2.38; H6 2.18 0.13 2.83; H7 1.23 0.61 1.29; C8 1.54 -1.75 2.05; C9 0.55 -2.84 2.03; H10 -0.42 -2.75 2.52; C11 1.29 -4.11 2.01; H12 0.90 -5.01 2.49; C13 2.71 -3.79 1.98; H14 3.49 -4.49 2.29; C15 2.86 -2.36 2.03; H16 3.76 -1.84 2.39; Ni(s) 1.47 -0.59 0.25; Ni(s) 0.19 -2.72 0.07; Ni(s) 1.47 -4.84 0.11; Ni(s) 2.84 -2.72 0.07"}}, "run_times": ["a search for a fragment's poses with the learned potential PET-MAD (80 atoms): 986 s on 16 vCPUs (Intel Xeon).", "a search for a step's saddles with the learned potential PET-MAD (80 atoms): 1,222 s on 16 vCPUs (AMD EPYC).", "rev-vdW-DF2 search for a saddle and its ends in our DFT code, with the learned potential PET-MAD choosing the steps (80 atoms): 1,478 s on 16 vCPUs (Intel Xeon).", "rev-vdW-DF2 relaxation of a slab in our DFT code (64 atoms): 78 s on 16 vCPUs (AMD EPYC).", "rev-vdW-DF2 single point on a slab in our DFT code, with a search for lower electronic states, 3 runs (64 to 80 atoms): 123 to 237 s each on 16 vCPUs (AMD EPYC).", "r²SCAN+rVV10 single point on a slab in our DFT code, with a search for lower electronic states, 2 runs (64 to 80 atoms): 728 to 859 s each on 16 vCPUs (AMD EPYC, Intel Xeon).", "optB88-vdW single point on a slab in our DFT code, with a search for lower electronic states, 2 runs (64 to 80 atoms): 203 to 463 s each on 16 vCPUs (AMD EPYC, Intel Xeon).", "RPBE single point on a slab in our DFT code, with a search for lower electronic states, 2 runs (64 to 80 atoms): 133 to 187 s each on 16 vCPUs (AMD EPYC, Intel Xeon).", "searches for saddles and their ends with a learned potential, and not DFT (80 atoms): 15 s on one shared H100.", "rev-vdW-DF2 force constants of an adsorbate by finite differences in our DFT code, 3 runs (80 atoms): 736 to 788 s each on 16 vCPUs (AMD EPYC)."]}